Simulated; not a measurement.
{"material": "amorphous Ti₆₇Nb₂₅Si₈ oxide", "nominal_atomic_percent": {"Nb": 8.0, "O": 68.0, "Si": 2.56, "Ti": 21.44}, "how_its_cells_were_made": "The learned potential PET-MAD-S 1.6 cooled 6 melts of about 100 atoms (starting temperature 3200 to 3700 K) at 70 to 81 K/ps, with its pressure corrected to DFT's, to 45% of their starting temperature, and then to 300 K in a few ps. VASP, in r²SCAN+rVV10 without spin, then relaxed each glass's atoms and volume at 0 K. Springs kept the hot anions from pairing. So fast a quench leaves more disorder than a real glass has, and the composition may really crystallise or unmix.", "cells": 6, "density": {"method": "The volume that VASP's r²SCAN+rVV10 gave after the learned potential's quench.", "known_error": "It was 4% from the measured density (root mean square) in 45 oxide glasses and dense films.", "g_per_cm3": 3.97}, "thermal_conductivity": {"method": "Calculated by the harmonic theory of Allen and Feldman, in r²SCAN+rVV10 without spin, by our plane-wave PAW DFT code. That relaxed each cell's atoms again at its volume, to 0.003 eV/Å, and found its force constants by perturbation theory, at 500 eV and Γ. They were interpolated to 4×4×4 wavevectors, with the long-ranged forces of the Born charges. A mode's diffusivity sums its couplings to the others by the heat flux, and we gave that sum's delta function a Gaussian's standard deviation of 1.2 to 1.3 meV, which is four spacings of the lower half of the modes. The modes have Bose–Einstein statistics, and the structure is frozen at every temperature. Anharmonicity, the long free paths of sound waves, any electrons' heat and a film's interfaces are left out.", "known_error": "It usually reads low, and it failed its check on films. For about 55 bulk oxide glasses at room temperature, it gave a median 0.8 of the measured value, and 0.65 to 1.1 for eight in ten. About a quarter of those were measured as diffusivities, which we multiplied by our own heat capacities. For 19 oxide and nitride films the median was 0.8 too, but that range was 0.5 to 1.6, and it predicted the changes between one laboratory's films no better than assuming none. In–Zn and In–Ga–Zn oxides read 0.45 to 0.75, and no oxide of Hf or Zr could be checked. Other temperatures are nearly unchecked, and the cold values can be much lower still, as Si₃N₄'s was at 100 K.", "numerical_tests": "In tests on three to fourteen oxide cells each, other k-points, a higher cutoff or HSE06 moved the value at 300 K by under 2%. Twice the atoms moved Al₂O₃'s by 2%, and SiO₂'s by −1 ± 8%. VASP's force constants, with our own sum, agreed within 3% in two cells.", "cautions": ["Some of these results are doubtful; see the notes after them."], "at_300_k_w_per_m_k": 1.02, "its_standard_error_over_the_cells": 0.03, "by_cell_at_300_k_w_per_m_k": {"1": 0.957, "2": 0.991, "3": 0.919, "4": 1.06, "5": 1.14, "6": 1.03}, "thermal_diffusivity_at_300_k_mm2_per_s": 0.419, "by_temperature_w_per_m_k": {"100 K": 0.47, "150 K": 0.677, "200 K": 0.828, "250 K": 0.938, "300 K": 1.02, "400 K": 1.12, "500 K": 1.18, "600 K": 1.22}, "notes_on_the_results": {"cautions": ["In cell 3, some interpolated modes away from Γ are imaginary, and are left out."]}}, "minimum_thermal_conductivity": {"method": "Cahill and Pohl's formula, for comparison, with the speeds of sound from Voigt's averages of VASP's r²SCAN+rVV10 elastic constants. For those a learned potential proposed how the ions follow a strain.", "known_error": "For about 75 oxides and nitrides, the value at 300 K was a median 1.0 times the measured one, and 0.7 to 1.6 for eight in ten. Such cells' Young's moduli average about a fifth under the measured ones, so the speeds are probably a tenth low.", "longitudinal_and_transverse_speeds_km_per_s": [5.72, 3.11], "at_300_k_w_per_m_k": 1.1, "at_high_temperature_w_per_m_k": 1.2}, "thermodynamics": {"method": "Our harmonic sums over the same r²SCAN+rVV10 modes of our DFT code, at constant volume.", "known_error": "They weren't checked against measurements. They leave out anharmonicity, expansion, the glass transition and the configurational entropy.", "heat_capacity_j_per_g_k": {"100 K": 0.224, "150 K": 0.359, "200 K": 0.467, "250 K": 0.549, "300 K": 0.61, "400 K": 0.692, "500 K": 0.74, "600 K": 0.77}, "vibrational_entropy_at_300_k_j_per_k_and_mole_of_atoms": 17.3, "zero_point_energy_mev_per_atom": 76.5}, "vibrations": {"method": "Our sums over the same harmonic r²SCAN+rVV10 modes and Allen–Feldman diffusivities of our DFT code, with the cells pooled. A participation ratio is 1 where all atoms share a mode's energy equally.", "known_error": "They weren't checked against measurements. In four cells of various glasses, VASP's wavenumbers agreed within about 5 cm⁻¹ (root mean square). So small a cell describes the lowest band poorly, and overstates a localised mode's participation ratio.", "columns": ["per cent of the modes", "their mean diffusivity in mm²/s", "per cent of the conductivity at 300 K", "their mean participation ratio at Γ", "per cent of the infrared intensity at Γ, by the Born charges of every cell"], "by_wavenumber_per_cm": {"0 to 100": [5.6, 0.799, 14.8, 0.34, 0.5], "100 to 200": [15.7, 0.516, 25.8, 0.43, 4.4], "200 to 300": [17.4, 0.423, 21.7, 0.47, 12.4], "300 to 400": [15.6, 0.361, 14.9, 0.46, 18.5], "400 to 500": [13.3, 0.298, 9.1, 0.4, 18.3], "500 to 600": [10.7, 0.283, 5.9, 0.35, 18.3], "600 to 700": [8.4, 0.275, 3.6, 0.29, 12.3], "700 to 800": [4.8, 0.349, 2.1, 0.27, 5.7], "800 to 900": [4.5, 0.337, 1.5, 0.21, 4.8], "900 to 1000": [2.9, 0.239, 0.5, 0.12, 3.4], "1000 to 1100": [1.1, 0.125, 0.1, 0.06, 1.5]}}, "dielectric_response": {"method": "Perturbation theory in r²SCAN+rVV10 by our DFT code, on a shifted 2×2×2 mesh, with the ions' part from the harmonic modes at Γ. One soft mode can dominate that part in a cell, so these are medians over every cell.", "known_error": "These weren't themselves checked against measurements. In 356 oxide cells both constants were a median 2% above those of a method in VASP, whose static constant erred by about 25% against measured oxides. That one was 1.6 to 1.8 times too high for five of nine films with much La or Zr, and only 0.4 to 0.6 of the four highest measured constants, those of Nb₂O₅, SrTa₂O₆, LaLuO₃ and a bismuth borate.", "electronic_dielectric_constant": 5.09, "static_dielectric_constant": 25.3, "mean_born_charges_e": {"Nb": 6.2, "O": -2.53, "Si": 4.13, "Ti": 5.17}}, "run_times": ["r²SCAN+rVV10 relaxation, perturbation theory with a field and Allen–Feldman sums in our DFT code, 6 runs (100 atoms): 486 to 608 s each on 16 vCPUs (AMD EPYC)."]}